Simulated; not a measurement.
{"formula": "Sr2Cu2CoO7", "space_group": "P1", "property": "band gap", "method": {"name": "HSE06, without phonons or spin–orbit coupling", "program": "dft", "known_error": "In our tests HSE06 left no gap in two magnets that are measured to have one of about 1 eV or more."}, "notes": ["The calculation keeps the crystal's symmetry, so it could miss a gap that needs orbitals or charges to order, or atoms to pair.", "The remaining notes are on the crystal's structure and ground state.", "r²SCAN+U can choose the wrong magnetic order, or give one to a crystal that really has none."], "caution": "The crystal's structure or ground state is in some doubt; see the notes after the results.", "values": {"band_gap_eV": 0.0, "sizes_of_the_largest_moments_within_atomic_spheres_μB": {"Co": 2.42, "O": 0.19, "Cu": 0.17}}, "structure": {"cell": {"a": 5.114, "b": 5.137, "c": 11.685, "alpha": 81.98, "beta": 85.23, "gamma": 89}, "sites": [["Sr", "1a", 0, 0, 0], ["Sr", "1a", 0.0805, 0.1362, 0.566], ["Sr", "1a", 0.4994, 0.5046, 0.9999], ["Sr", "1a", 0.5799, 0.6407, 0.566], ["Cu", "1a", 0.1088, 0.7019, 0.3783], ["Cu", "1a", 0.469, 0.9393, 0.1877], ["Cu", "1a", 0.6091, 0.2033, 0.3786], ["Cu", "1a", 0.9686, 0.4378, 0.1873], ["Co", "1a", 0.4953, 0.1365, 0.783], ["Co", "1a", 0.9942, 0.5043, 0.783], ["O", "1a", 0.0143, 0.5315, 0.9289], ["O", "1a", 0.068, 0.6234, 0.6371], ["O", "1a", 0.1262, 0.1588, 0.783], ["O", "1a", 0.2158, 0.7054, 0.1595], ["O", "1a", 0.2248, 0.2031, 0.1499], ["O", "1a", 0.3537, 0.4386, 0.416], ["O", "1a", 0.3608, 0.9366, 0.4067], ["O", "1a", 0.5156, 0.0179, 0.9287], ["O", "1a", 0.5694, 0.1098, 0.6372], ["O", "1a", 0.6239, 0.477, 0.783], ["O", "1a", 0.7186, 0.2041, 0.157], ["O", "1a", 0.7227, 0.7012, 0.151], ["O", "1a", 0.8539, 0.9392, 0.4149], ["O", "1a", 0.86, 0.4362, 0.4088]], "relaxed_in": "r²SCAN+U (U = 2.3 eV on Co)", "starting_structure": "a calculated one from the Materials Project"}, "ground_state": {"method": "r²SCAN+U", "program": "dft", "energy_above_hull_meV_per_atom": 218, "band_gap_eV": 0.0, "magnetic_order": "ferromagnetic", "kind_of_order_is_decided_in_this_method": false}, "notes_on_the_results": {"notes": ["Neither spin has a gap at the Fermi level in HSE06.", "The remaining notes are on the crystal's structure and ground state.", "The crystal's relaxation began in space group Ima2 with 24 atoms in the primitive cell, and didn't keep that symmetry.", "The crystal comes out as a metal with its U, which suits insulators: a U favours moments, and an order of charges or orbitals that would open a gap can be missed."]}, "run_times": {"this_property": ["HSE06 single point with band energies, 2 runs (24 atoms, 60 k-points, bands at 11 k-points, spin-polarised): 4.4 to 5.7 min each on 32 vCPUs.", "PBEsol+U single point, 2 runs (24 atoms, 8 k-points, spin-polarised): 26 to 29 s each on 4 vCPUs (Intel Xeon).", "PBEsol+U search for the lowest filling of the orbitals (24 atoms, 8 k-points, spin-polarised, light settings): 2.7 min on 4 vCPUs (Intel Xeon).", "Together these used 5.6 vCPU-hours."]}}